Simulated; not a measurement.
{"formula": "KCuZrSe3", "space_group": "Cmcm", "property": "infrared spectrum", "method": {"name": "r²SCAN, from the harmonic vibrations at Γ and the Born charges", "program": "dft", "known_error": "In our tests of r²SCAN on 200 measured infrared and Raman lines of 41 crystals, half of the frequencies were within 1.6% and nine in ten within 7%, soft ones worst, but no intensity was compared with a measurement."}, "notes": ["By symmetry, the optical modes are 5Ag + 4B1g + B2g + 5B3g, seen in Raman spectra alone; 6B1u + 6B2u + 4B3u, seen in infrared spectra alone; and 2Au, seen in neither.", "Only a few kinds of bond are examined in naming a mode's motion, so it may also stretch others.", "The lines are at their harmonic, transverse frequencies. Stability away from Γ wasn't calculated. Intensities are areas, averaged over directions and for a mole of the formula as it's written. A relative one has the largest as 100, and is null where symmetry forbids the line. Brackets give the direction of the field that is absorbed. Only the main shares of the kinetic energy are given.", "The remaining notes are on the crystal's structure and ground state.", "r²SCAN puts Cu's and Ag's filled d levels too high, so such a compound's gap is typically 0.6 to 1.1 eV too narrow, and can close."], "caution": "Some of these results are doubtful; see the notes after them.", "values": {"infrared_active_lines": 16, "strongest_line_cm-1": 87, "its_intensity_km_per_mol": 611, "total_intensity_km_per_mol": 2565, "highest_polar_longitudinal_frequency_cm-1": 249, "lines": [{"frequency_cm-1": 36, "symmetry": "B1u (∥ c)", "relative_intensity": 64, "raman_active": false, "kinetic_energy": "Zr 67%, Se 16%"}, {"frequency_cm-1": 50, "symmetry": "Au", "relative_intensity": null, "raman_active": false, "kinetic_energy": "Zr 68%, Se 32%"}, {"frequency_cm-1": 53, "symmetry": "B3u (∥ a)", "relative_intensity": 28, "raman_active": false, "kinetic_energy": "Cu 44%, Zr 39%, Se 16%"}, {"frequency_cm-1": 58, "symmetry": "B1u (∥ c)", "relative_intensity": 21, "raman_active": false, "kinetic_energy": "Se 51%, Zr 20%, K 17%"}, {"frequency_cm-1": 61, "symmetry": "B1g", "relative_intensity": null, "raman_active": true, "kinetic_energy": "Cu 59%, Se 33%"}, {"frequency_cm-1": 64, "symmetry": "Ag", "relative_intensity": null, "raman_active": true, "kinetic_energy": "Se 54%, Cu 41%"}, {"frequency_cm-1": 87, "symmetry": "B3g", "relative_intensity": null, "raman_active": true, "kinetic_energy": "Se 49%, Cu 47%"}, {"frequency_cm-1": 87, "symmetry": "B3u (∥ a)", "relative_intensity": 100, "raman_active": false, "kinetic_energy": "Se 35%, Zr 34%, K 20%"}, {"frequency_cm-1": 90, "symmetry": "Au", "relative_intensity": null, "raman_active": false, "kinetic_energy": "Se 68%, Zr 32%"}, {"frequency_cm-1": 93, "symmetry": "B3g", "relative_intensity": null, "raman_active": true, "kinetic_energy": "K 93%"}, {"frequency_cm-1": 94, "symmetry": "B2u (∥ b)", "relative_intensity": 0, "raman_active": false, "kinetic_energy": "Se 54%, Cu 31%"}, {"frequency_cm-1": 95, "symmetry": "B1u (∥ c)", "relative_intensity": 12, "raman_active": false, "kinetic_energy": "K 66%, Se 22%"}, {"frequency_cm-1": 97, "symmetry": "B1g", "relative_intensity": null, "raman_active": true, "kinetic_energy": "K 81%"}, {"frequency_cm-1": 109, "symmetry": "B3u (∥ a)", "relative_intensity": 68, "raman_active": false, "kinetic_energy": "K 69%, Se 26%"}, {"frequency_cm-1": 113, "symmetry": "Ag", "relative_intensity": null, "raman_active": true, "kinetic_energy": "K 86%"}, {"frequency_cm-1": 122, "symmetry": "B2u (∥ b)", "relative_intensity": 18, "raman_active": false, "kinetic_energy": "K 84%"}, {"frequency_cm-1": 135, "symmetry": "B2g", "relative_intensity": null, "raman_active": true, "kinetic_energy": "Se 100%"}, {"frequency_cm-1": 140, "symmetry": "B1g", "relative_intensity": null, "raman_active": true, "kinetic_energy": "Se 91%"}, {"frequency_cm-1": 145, "symmetry": "B1u (∥ c)", "relative_intensity": 86, "raman_active": false, "kinetic_energy": "Se 64%, Cu 23%"}, {"frequency_cm-1": 153, "symmetry": "B2u (∥ b)", "relative_intensity": 0, "raman_active": false, "kinetic_energy": "Zr 55%, Cu 26%, Se 17%"}, {"frequency_cm-1": 158, "symmetry": "B3g", "relative_intensity": null, "raman_active": true, "kinetic_energy": "Se 89%"}, {"frequency_cm-1": 173, "symmetry": "Ag", "relative_intensity": null, "raman_active": true, "kinetic_energy": "Se 87%"}, {"frequency_cm-1": 175, "symmetry": "B1g", "relative_intensity": null, "raman_active": true, "kinetic_energy": "Se 69%, Cu 31%", "motion": "stretches Cu–Se"}, {"frequency_cm-1": 175, "symmetry": "B2u (∥ b)", "relative_intensity": 1, "raman_active": false, "kinetic_energy": "Se 94%"}, {"frequency_cm-1": 177, "symmetry": "B3u (∥ a)", "relative_intensity": 5, "raman_active": false, "kinetic_energy": "Se 68%, Cu 30%", "motion": "stretches Cu–Se"}, {"frequency_cm-1": 185, "symmetry": "Ag", "relative_intensity": null, "raman_active": true, "kinetic_energy": "Se 67%, Cu 31%", "motion": "stretches Cu–Se"}, {"frequency_cm-1": 193, "symmetry": "B3g", "relative_intensity": null, "raman_active": true, "kinetic_energy": "Se 88%"}, {"frequency_cm-1": 194, "symmetry": "B1u (∥ c)", "relative_intensity": 0, "raman_active": false, "kinetic_energy": "Se 50%, Zr 26%, Cu 24%", "motion": "stretches Cu–Se"}, {"frequency_cm-1": 198, "symmetry": "Ag", "relative_intensity": null, "raman_active": true, "kinetic_energy": "Se 81%, Cu 19%", "motion": "stretches Cu–Se"}, {"frequency_cm-1": 211, "symmetry": "B3g", "relative_intensity": null, "raman_active": true, "kinetic_energy": "Se 71%, Cu 29%", "motion": "stretches Cu–Se"}, {"frequency_cm-1": 212, "symmetry": "B2u (∥ b)", "relative_intensity": 0, "raman_active": false, "kinetic_energy": "Zr 55%, Se 30%"}, {"frequency_cm-1": 223, "symmetry": "B1u (∥ c)", "relative_intensity": 3, "raman_active": false, "kinetic_energy": "Zr 43%, Se 41%, Cu 16%"}, {"frequency_cm-1": 233, "symmetry": "B2u (∥ b)", "relative_intensity": 14, "raman_active": false, "kinetic_energy": "Zr 51%, Se 37%"}]}, "structure": {"cell": {"a": 3.898, "b": 14.682, "c": 10.206}, "sites": [["K", "4c", 0, 0.2519, 0.25], ["Cu", "4c", 0, 0.5328, 0.25], ["Zr", "4a", 0, 0, 0], ["Se", "4c", 0, 0.9328, 0.25], ["Se", "8f", 0, 0.3765, 0.5541]], "relaxed_in": "r²SCAN", "starting_structure": "a calculated one from the Materials Project"}, "ground_state": {"method": "r²SCAN", "program": "dft", "energy_above_hull_meV_per_atom": 0, "magnetic_order": "none"}, "notes_on_the_results": {"notes": ["The second strongest line, at 145 cm⁻¹, is 86% as strong as the strongest, so a small error could make them change places.", "The Born charges, as means over directions and each element's atoms, are 1.37 for K, −0.03 for Cu, 6.12 for Zr and −2.49 for Se. A line's dipole needn't follow from the mean Born charges, since their principal values run from 1.03 to 1.90 for K, from −0.41 to 0.19 for Cu, from 1.96 to 8.39 for Zr and from −5.06 to −0.92 for Se."]}, "run_times": {"this_property": ["r²SCAN DFPT Γ-point phonons, permittivity and Born charges with their ground state (12 atoms, 144 k-points, further k-points of its own for the field's response): 8 s on one H100 GPU.", "r²SCAN DFPT Γ-point phonons with their ground state (12 atoms, 480 k-points): 3.0 min on 16 vCPUs (AMD EPYC).", "Together these used 47 vCPU-minutes and 8 s of an H100."]}}